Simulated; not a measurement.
{"formula": "EuGa2As2O7", "space_group": "R32", "property": "orbital make-up of the electronic states", "method": {"name": "r²SCAN, with Löwdin's projections of the states", "program": "our DFT code", "known_error": "In our tests on 61 crystals, our DFT code and VASP agreed within 0.05 eV on a centre and 1 point on a share nine times in ten, but another choice of orbitals often changes a share by 10 to 60% of itself, and typically moves a centre by 0.1 eV, or by 0.3 for an early metal's d and 0.7 for a metal's p."}, "notes": ["Our DFT code projects the states on free atoms' orbitals, made orthogonal by Löwdin's method, and our own script averages over energy, so counts and shares are approximate.", "A shell's centre is the mean energy of the middle 80% of its filled states, over all its element's atoms, and its marks are the means around their 10% and 90% points. Its count includes its share of the bonds, so a formally empty shell has one too.", "What a shell has below the lowest energy that is counted, as in the 2s bands of N, O and F, is left out, so its count can be short.", "Energies are from the valence-band top, and states are counted down to −12 eV, or −17 for Ga 4s and As 4s. A shell may have gaps between its marks, so its centre is a mean and needn't be a level. Weight in a distant band can pull a mark far out, and the centre too.", "The shares of the highest filled and the lowest empty state are means over any states that are degenerate with them. Those within 0.3 eV can differ, since a flatter band nearby can outweigh that state.", "The rest of the states lies in shells that aren't named, such as most elements' outer s, or in no orbital, as between the atoms. Most metals' empty p shells aren't projected on, so their neighbours' counts and shares take in part of that weight.", "The d shell of Eu is wide enough to take in part of the neighbours' states, so its weight in the filled states can be too high.", "These states are calculated without spin–orbit coupling, which would split Eu 4f.", "The remaining notes are on the crystal's structure and ground state.", "r²SCAN can make the volume of a compound of divalent Eu 5% too small.", "r²SCAN puts europium's filled 4f states too high, so the real gap may be much wider than r²SCAN's.", "r²SCAN can choose the wrong magnetic order, or give one to a crystal that really has none."], "caution": "The crystal's structure or ground state is in some doubt; see the notes after the results.", "structure": {"cell": {"a": 5.255, "c": 24.206}, "sites": [["Eu", "3a", 0, 0, 0], ["Ga", "6c", 0, 0, 0.4271], ["As", "6c", 0, 0, 0.231], ["O", "3b", 0, 0, 0.5], ["O", "18f", 0.0212, 0.3989, 0.9356]], "relaxed_in": "r²SCAN", "starting_structure": "a calculated one from the Alexandria database"}, "values": {"filled_shells": {"Eu 5d": {"electrons_per_atom": 0.7, "centre_eV": -6.65, "lower_mark_eV": -9.0, "upper_mark_eV": -4.4}, "Eu 4f": {"electrons_per_atom": 7.0, "centre_eV": -0.04, "lower_mark_eV": -0.1, "upper_mark_eV": 0.0}, "Ga 4s": {"electrons_per_atom": 0.5, "centre_eV": -9.81, "lower_mark_eV": -11.8, "upper_mark_eV": -7.6}, "Ga 4p": {"electrons_per_atom": 0.8, "centre_eV": -7.34, "lower_mark_eV": -8.8, "upper_mark_eV": -5.3}, "As 4s": {"electrons_per_atom": 1.3, "centre_eV": -10.4, "lower_mark_eV": -13.0, "upper_mark_eV": -4.0}, "As 4p": {"electrons_per_atom": 1.7, "centre_eV": -7.23, "lower_mark_eV": -9.2, "upper_mark_eV": -4.0}, "O 2p": {"electrons_per_atom": 4.7, "centre_eV": -6.41, "lower_mark_eV": -9.0, "upper_mark_eV": -4.4}}, "shares_within_0.3_eV_of_the_valence_band_top_percent": {"Eu 4f": 99}, "shares_within_0.3_eV_of_the_conduction_band_bottom_percent": {"As 4p": 42, "O 2p": 18, "Eu 5d": 10, "Ga 4s": 8, "Ga 4p": 5, "Eu 4f": 1, "As 4s": 1, "the rest": 17}, "shares_of_the_highest_filled_state_percent": {"Eu 4f": 99, "O 2p": 1}, "shares_of_the_lowest_empty_state_percent": {"As 4p": 42, "O 2p": 16, "Eu 5d": 12, "Ga 4s": 6, "Ga 4p": 5, "Eu 4f": 2, "the rest": 16}, "other_spins_edge_below_the_valence_band_top_eV": 3.79, "other_spins_edge_above_the_conduction_band_bottom_eV": 0.05, "top_and_bottom_have_opposite_spins": false}, "ground_state": {"method": "r²SCAN", "program": "our DFT code", "energy_above_hull_meV_per_atom": 48, "magnetic_order": "ferromagnetic", "kind_of_order_is_decided_in_this_method": false}, "notes_on_the_results": {"notes": ["The remaining notes are on the crystal's structure and ground state.", "The magnetic order is undecided, since the lowest states are too close to rank with confidence."]}, "run_times": {"this_property": ["Our DFT code, r²SCAN single point with density of states (12 atoms, 7×7×7 k-mesh, 13×13×13 k-mesh for the density of states, spin-polarised): 90 s on 16 vCPUs (Intel Xeon)."]}}